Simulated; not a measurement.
{"formula": "VMoZn4", "space_group": "F-43m", "property": "optical response and colour of a metal", "method": {"name": "r²SCAN", "program": "dft", "known_error": "In our tests on 21 metals, its reflectance near 633 nm missed the measured one by 4 percentage points in the median, but by 19 to 28 in copper, TiN and AuAl₂, and in an earlier test by 38 in VN."}, "notes": ["The spectrum is that of independent particles, without local fields or spin–orbit coupling. The free electrons' damping isn't calculated, but taken as 0.1 eV. The transitions between bands are smeared by 0.1 eV, and their lifetimes, which would smooth peaks and dips, are left out.", "A reflectance is a flat surface's at normal incidence, and the colour is that of its mirror reflection in daylight. They and ε are means over polarisations. The film is free-standing and has that mean ε, and the sunlight is AM1.5G. The sphere is far smaller than the wavelength, and a value for a range is a mean over photon energy.", "These are the figures of the magnetic order that is given, and can change much with that order. The plasma energy and colour can be far off if the moments are false.", "The lowest plasmon is taken as the first energy at which ε₁ rises through zero with an ε₂ under 2, or under 5 if that zero is sharp. The strongest peak of energy loss can lie far higher. Over 8 eV ε₁ often grazes zero, so the plasmon can be many eV wide, and another zero could have counted. Its energy hasn't been tested against measurement.", "The remaining notes are on the crystal's structure and ground state.", "r²SCAN can give a metal moments that are too large, or that the real one lacks, and can choose the wrong order."], "values": {"unscreened_plasma_energy_of_free_electrons_eV": 2.92, "lowest_plasmon_eV": 16.1, "interband_onset_eV": null, "reflectance_percent": {"450 nm": 57, "550 nm": 60, "633 nm": 54, "650 nm": 53}, "permittivity_at_633_nm": {"ε1": 20, "ε2": 27}, "interband_ε2": {"0.5 eV": 6.1, "0.75 eV": 24, "1 eV": 15, "1.25 eV": 20, "1.5 eV": 20, "2 eV": 28, "3 eV": 22, "5 eV": 9.2}, "colour_CIELAB": {"L*": 81, "a*": -4, "b*": 1, "C*": 4}, "sunlight_absorbed_by_an_opaque_piece_percent": 46, "daylight_through_a_10_nm_film_percent": 12, "absorption_of_a_small_sphere_in_water_um2_per_um3": {"400 to 700 nm": 8.8, "700 to 1350 nm": 2.9}, "mean_interband_ε2_from_800_to_2500_nm": 18}, "structure": {"cell": {"a": 6.932}, "sites": [["V", "4a", 0, 0, 0], ["Mo", "4c", 0.25, 0.25, 0.25], ["Zn", "16e", 0.625, 0.625, 0.625]], "relaxed_in": "r²SCAN", "starting_structure": "a calculated one from the Alexandria database"}, "ground_state": {"method": "r²SCAN", "program": "dft", "energy_above_hull_meV_per_atom": 46, "magnetic_order": "ferrimagnetic"}, "notes_on_the_results": {"notes": ["The mean ε₁ first rises through zero at 0.45 eV, but with an ε₂ of 13 that is too damped to count as a plasmon. The lowest zero that is sharp, or has little loss, is the plasmon at 16.10 eV.", "Up to 8 eV, the mean ε₂ of the transitions between bands has local peaks of 24 at 0.8 eV, 37 at 2.2 eV and 12 at 6.2 eV. It is already over 1 at 0.3 eV, the lowest energy that is looked at, so no onset is given. A clear window, in which it stays under 1 just above the plasmon, is looked for only where the plasmon lies under 5 eV.", "Between 0.5 and 5 eV, a small sphere of it in water absorbs with its most prominent peak at 4.04 eV, where its cross-section for each volume is 56 μm² per μm³ and ε is −1.6 + 7.2i. The sphere's plasmon needs ε₁ near −3.5 and a small ε₂."]}, "run_times": {"this_property": ["r²SCAN single point with independent-particle optics (6 atoms, 1,024 k-points, 75 bands, k·p interpolation between the k-points, spin-polarised): 77 s on 4 vCPUs (Intel Xeon)."]}}